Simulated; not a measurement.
{"film": "amorphous In–Ga–Zn oxide (In:Ga:Zn = 1:2:1)", "defect": "one H in an oxygen vacancy", "method": "Plane-wave PAW DFT in VASP 6.6.1, with the potentials In_d, Ga_d_GW, Zn, O and H, at 450 eV, in a periodic amorphous cell of about 72 metal atoms, made self-consistent at the one k-point (¼, ¼, ¼). Each run begins with a rough one in PBEsol, which in a charged cell gives a BRMIX warning, as it starts from neutral atoms. Every run is a single point at a structure that r²SCAN relaxed in our DFT code, in a cell that a learned potential had quenched. A defect's structure is a minimum from a search about one site. It needn't be the lowest there, nor its charge the stable one. The cell has one defect for about 100 O, and a uniform background cancels any charge. Its O are matched to the perfect film's by the least movement, which also names any vacant site, and a distance from the defect is from the nearest of that site and its H. r²SCAN and LAK are meta-GGAs, and HSE06 is a screened hybrid. A quadrupole coupling, as NMR sees it, is C_Q = eQV_zz/h, where V_zz is the largest principal value in size of the electric field gradient at the nucleus, with the atoms at rest and no spin. η is that tensor's asymmetry, from 0 to 1, and near 1 the sign of C_Q means little. Q is 2.85783 for ²H, −25.58 for ¹⁷O, 772 for ¹¹⁵In, 107 for ⁷¹Ga and 122 for ⁶⁷Zn, in mb (Pyykkö, Mol. Phys. 116, 1328, 2018), the last good to 8%. The cores are frozen, so their polarisation is left out. The atoms described are any H, any hydroxyl's O, the nearest metal to any H on metal and, where electrons are trapped, the nearby metal or pair of metals whose spheres gain most s electrons in r²SCAN. Beside an H, those must also match the metals that hold the electrons in our DFT code. If that leaves no O or no metal, the most changed one is added, which is that within 4 Å whose 1s level the defect moves most, up or down. In, Ga and Zn count as bonded to O within 2.65, 2.35 and 2.5 Å, and to H within 2.45, 2.2 and 2.25, and H to O within 1.3.", "film's_making": "The film is modelled by 8 cubic, periodic and stoichiometric cells of 171 atoms, with no surface and no hydrogen of their own. A learned potential cooled each from a melt, at 10 K/ps from 1,900 to 700 K, at no pressure. r²SCAN relaxed the cells to zero pressure, though a cube keeps a shear stress of about 1 GPa, and aged them: it put a vacancy (neutral, and +2) or a proton at each O, or a hydride beside each metal atom, relaxed, undid that and relaxed again, and kept any form that was over 0.04 eV lower with no O–O or metal–metal bond. A wider search can still find lower ones. A sputtered or ALD film isn't made so, and its structure may differ.", "known_errors": "Against PySCF's r²SCAN with all electrons in 11 small molecules, the gradients at In, Ga and Zn were on average 10 to 12% too small with the usual potentials, and 2 to 4% with semicore ones, which free the next s and p shells. With either they were about 4% too small at O, and 3% too large at H. In four cells of amorphous InGaZnO₄, semicore potentials raised In's by 10%, Ga's by 9% and Zn's by 4%. No value here is corrected for that. In five defects' cells with the usual potentials, a cutoff of 600 eV or four k-points moved an element's in r²SCAN by under 1% on average. No larger cell was tried, and no second code has repeated a film.", "lab_check": "Against seven measured couplings of Zn, Ga and O in crystalline oxides and hydroxides, r²SCAN's median miss was 20%, which misses our bar of 15%, LAK's 20% and HSE06's 18%. r²SCAN's were 20 to 26% too small at three Ga, 43% at the one Zn, and up to 17% too large at three O. With semicore potentials, which we tried afterwards, its median miss was 18%. We found none at In or H, or in a film.", "series": "Quadrupole couplings: single H atoms in oxygen vacancies in amorphous In–Ga–Zn oxide (In:Ga:Zn = 1:2:1)", "cell": {"name": "cell 4, site 90", "atoms_with_no_defect": "In18 Ga36 Zn18 O99", "side_Å": 12.97, "film's_density_g/cm³": 5.66}, "charge": "+1", "hydrogen_is": "H on metal", "metals_about_the_vacant_site_in_the_perfect_film": "GaZn3", "atoms_within_4_Å_of_the_defect_or_described_below,_by_their_numbers_in_this_cell,_xyz_in_Å": "the vacant site: -0.51 -0.40 0.08; H 170: 0.00 0.00 0.00; Zn 67: 0.57 -0.25 1.58; Zn 61: -1.24 1.14 -0.24; Zn 59: -0.03 -1.92 -1.26; O 92: -1.70 -2.40 -0.51; O 74: -2.63 0.34 1.15; Ga 44: -2.99 -1.44 0.45; O 144: -1.89 0.78 -2.01; O 121: 2.44 -0.76 1.32; O 132: 0.85 -0.98 -2.63; O 73: 0.42 -2.12 2.28; O 156: -0.23 0.99 2.79; O 118: 0.82 -3.29 0.00; O 72: -1.58 2.94 0.31; O 88: 1.36 3.03 -0.53; In 3: -0.94 -3.58 1.39; O 142: -2.60 -2.44 1.99; O 166: -3.93 -0.64 -0.97; In 9: -0.61 0.26 -3.53; Ga 23: 2.16 -2.59 1.27; In 6: -2.19 0.75 3.26; O 107: -1.87 -1.60 -3.40; Ga 52: 2.70 2.82 0.70", "about_this_form": ["A wider search in r²SCAN has since found a lower form at this site and charge."], "nuclei": [{"nucleus": "²H of atom 170", "is": "an H on metal", "neighbours_(and_how_many_O_each_metal_has)": "Zn at 1.70 Å (3 O), Zn at 1.71 Å (3 O); nearest O at 2.87 and 2.87 Å", "C_Q_MHz": {"r²SCAN": 0.048, "LAK": 0.05, "HSE06": 0.05}, "η": {"r²SCAN": 0.71, "LAK": 0.71, "HSE06": 0.72}}, {"nucleus": "¹⁷O of atom 92", "is": "the most changed O within 4 Å", "neighbours_(and_how_many_O_each_metal_has)": "Ga at 1.88 Å (5 O), Zn at 1.89 Å (3 O), Zn at 2.11 Å (4 O), In at 2.36 Å (6 O)", "from_the_defect_Å": 2.41, "in_the_perfect_film": "Ga at 1.92 Å (5 O), Zn at 1.92 Å (4 O), Zn at 1.95 Å (4 O), In at 2.41 Å (6 O)", "moved_from_there_Å": 0.29, "in_the_perfect_film_in_r²SCAN": {"C_Q_MHz": 2.02, "η": 0.64}, "C_Q_MHz": {"r²SCAN": 2.96, "LAK": 2.91, "HSE06": 2.94}, "η": {"r²SCAN": 0.86, "LAK": 0.85, "HSE06": 0.91}}, {"nucleus": "⁶⁷Zn of atom 67", "is": "the nearest metal to an H on metal", "neighbours": "O at 1.91, 1.95 and 2.00 Å; H at 1.70 Å; nearest metal Ga at 2.85 Å", "from_the_defect_Å": 1.7, "in_the_perfect_film": "O at 1.91, 1.94, 1.97 and 1.99 Å; nearest metal Ga at 2.85 Å", "moved_from_there_Å": 0.15, "in_the_perfect_film_in_r²SCAN": {"C_Q_MHz": 17.5, "η": 0.57}, "C_Q_MHz": {"r²SCAN": 19.1, "LAK": 19.4, "HSE06": 19.5}, "η": {"r²SCAN": 0.87, "LAK": 0.84, "HSE06": 0.87}}], "other_atoms_within_4_Å": {"columns": "the atom (and its neighbours), its distance from the defect in Å, C_Q in MHz in the perfect film in r²SCAN, the same here in r²SCAN, LAK and HSE06, and η here in r²SCAN", "rows": ["Zn 61 (3 O and 1 H, was 4 O) 1.71 39.6 23.7 24.2 24.5 0.58", "Zn 59 (3 O, was 4 O) 2.08 -26.4 40.2 41.0 -41.2 0.96", "O 74 (InGa2Zn) 2.48 3.93 -2.38 -2.33 -2.47 0.98", "Ga 44 (5 O) 2.71 11.9 -24.6 -24.6 -25.4 0.97", "O 144 (InZn2) 2.78 4.28 4.79 4.55 4.92 0.23", "O 121 (Ga2Zn) 2.87 5.24 5.34 4.90 5.54 0.54", "O 132 (In2Zn) 2.93 5.81 5.78 5.32 6.03 0.24", "O 73 (In2GaZn) 2.93 -2.00 -2.26 -2.09 -2.34 0.61", "O 156 (InGaZn) 2.97 5.02 5.30 4.83 5.55 0.23", "O 118 (InGa2Zn) 3.19 1.13 1.47 1.42 1.45 0.48", "O 72 (GaZn2) 3.36 3.26 3.35 3.16 3.47 0.67", "O 88 (Ga2Zn) 3.36 5.09 5.30 4.88 5.50 0.67", "In 3 (6 O) 3.46 133 126 124 133 0.74", "O 142 (InGa2) 3.50 6.71 6.08 5.77 6.28 0.30", "O 166 (InGa2) 3.59 5.89 5.21 5.00 5.32 0.45", "In 9 (6 O) 3.59 -206 -219 -219 -233 0.75", "Ga 23 (5 O) 3.61 9.3 10.0 10.1 10.4 0.82", "In 6 (5 O) 3.77 -104 -123 -122 -129 0.30", "O 107 (InGa2) 3.93 5.28 4.59 4.33 4.75 0.41", "Ga 52 (4 O) 3.96 11.8 13.0 13.0 13.4 0.42"]}, "run_times": ["r²SCAN ground state, with core levels and field gradients, in VASP, 2 runs (171 atoms): 749 to 1,137 s each on 16 vCPUs (AMD EPYC, Intel Xeon).", "LAK ground state, with core levels and field gradients, in VASP (171 atoms): 1,008 s on 16 vCPUs (AMD EPYC).", "HSE06 ground state, with core levels and field gradients, in VASP (171 atoms): 3,201 s on 16 vCPUs (AMD EPYC)."]}